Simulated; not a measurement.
{"formula": "Sr3Pd2Zn4", "space_group": "C2/m", "property": "relaxed structure and formation energy", "method": {"name": "r²SCAN", "program": "dft", "known_error": "On alloys and other crystals with few anions or none in our tests, it missed measured formation enthalpies by 0.05 eV per atom and volumes by 1.5% on average. Its competing phases and elements may have used any of our builds. Put on one zero, their energies agreed within 0.13 meV per atom in nine of ten, but about one magnetic run in fifty ended in another state."}, "notes": ["The hull is built from a list of measured and predicted phases of these elements, in the same method. Most of those were relaxed by a learned potential and then loosely by DFT, which in a few left the potential's cell as it was.", "In our tests the cohesive energies of 22 transition metals missed by 0.4 eV per atom on average, and a compound carries its elements' errors in proportion.", "The states at the Fermi level are averaged over about 0.1 eV.", "A label such as Sr1 counts that element's sites, in the structure's order.", "The formation energy is relative to fcc Sr (ferromagnetic in r²SCAN, unlike the real metal; the moments lower that metal by about 8 meV per Sr atom), fcc Pd (ferromagnetic in r²SCAN, unlike the real metal; the moments lower that metal by about 10 meV per Pd atom) and hcp Zn."], "values": {"formation_energy_eV_per_atom": -0.431, "energy_above_hull_meV_per_atom": 33, "cohesive_energy_eV_per_atom": 2.59, "band_gap_eV": 0.0, "states_at_fermi_level_per_eV_per_atom": 0.49, "unenhanced_sommerfeld_coefficient_mJ_per_K2_per_mol_of_atoms": 1.14, "density_g_per_cm3": 5.65, "volume_Å3_per_atom": 24.06, "magnetic_order": "none", "dimensions_of_bonding": 3, "is_polar": false, "nearest_neighbours_Å": {"Pd–Zn": 2.57, "Zn–Zn": 2.57, "Sr–Zn": 3.23}, "neighbours": {"Sr1": "8 Zn (4 at 3.23, 2 at 3.37 and 2 at 3.90 Å) and 4 Pd at 3.48 Å", "Sr2": "8 Zn at 3.23 to 3.58 Å, 3 Pd at 3.25 Å and 1 Sr at 3.62 Å", "Pd": "4 Zn (2 at 2.57, 1 at 2.58 and 1 at 2.63 Å) and 5 Sr (3 at 3.25 and 2 at 3.48 Å)", "Zn1": "3 Pd (2 at 2.57 and 1 at 2.63 Å), 2 Zn at 2.95 Å and 6 Sr at 3.26 to 3.90 Å", "Zn2": "2 Zn at 2.57 Å, 1 Pd at 2.58 Å and 6 Sr (4 at 3.23, 1 at 3.28 and 1 at 3.37 Å)"}, "lowest_mixture_of_other_formulas": [{"formula": "SrPdZn", "space_group": "P6_3/mmc", "share_of_atoms": 0.667, "formation_energy_eV_per_atom": -0.573, "structure_is_from": "Alexandria"}, {"formula": "SrZn2", "space_group": "Imma", "share_of_atoms": 0.333, "formation_energy_eV_per_atom": -0.246, "structure_is_from": "the Materials Project"}], "energy_above_that_mixture_meV_per_atom": 33}, "structure": {"cell": {"a": 11.374, "b": 4.28, "c": 9.566, "beta": 111.57}, "sites": [["Sr", "2a", 0, 0, 0], ["Sr", "4i", 0.385, 0, 0.3096], ["Pd", "4i", 0.3344, 0, 0.7063], ["Zn", "4i", 0.1561, 0, 0.4372], ["Zn", "4i", 0.2739, 0, 0.9408]], "relaxed_in": "r²SCAN", "before_relaxation": {"source": "a calculated one from the Alexandria database", "space_group": "C2/m", "cell": {"a": 11.315, "b": 4.463, "c": 9.362, "beta": 110.65}, "sites": [["Sr", "2a", 0, 0, 0], ["Sr", "4i", 0.3775, 0, 0.3106], ["Pd", "4i", 0.3378, 0, 0.6995], ["Zn", "4i", 0.1405, 0, 0.4322], ["Zn", "4i", 0.2745, 0, 0.9409]]}}, "notes_on_the_results": {"notes": ["DFT reaches this structure both by itself and after a learned potential has taken the relaxation's first steps. No distortion of lower symmetry was looked for, except any that an order of spins or orbitals brings, so the crystal may be unstable against one.", "Another structure of this formula, one from Alexandria in space group C2/m too but with its atoms arranged differently, lies 16 meV per atom below the crystal. That structure has a formation energy of −0.448 eV per atom and 24.4 Å³ per atom, and is listed with 9 atoms in its primitive cell. On its own mesh of k-points, that structure's gap is zero in r²SCAN.", "No lower state came from starting with parallel spins."]}, "run_times": {"relaxation_and_ground_state": ["The learned potential PET-MAD, first guess at the structure, which DFT may not use (9 atoms): 17 s on 4 vCPUs (AMD EPYC).", "r²SCAN single point, 5 runs (9 atoms): from 13 s (144 k-points, light settings) to 30 s (48 k-points, spin-polarised) on 4 vCPUs (Intel Xeon), summing to 2.1 min.", "r²SCAN single point (9 atoms, 480 k-points): 17 s on 16 vCPUs (Intel Xeon).", "r²SCAN relaxation, 3 runs (9 atoms): from 6 s (72 k-points, 4 steps) to 21 s (480 k-points, 4 steps) on 16 vCPUs (Intel Xeon), summing to 41 s.", "r²SCAN single point with band energies (9 atoms, 240 k-points, bands at 315 k-points): 52 s on 16 vCPUs (Intel Xeon).", "Together these used 39 vCPU-minutes."]}}